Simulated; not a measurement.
{"formula": "ZnPdTeO6", "space_group": "P-31c", "property": "orbital make-up of the electronic states", "method": {"name": "r²SCAN, with Löwdin's projections of the states", "program": "our DFT code", "known_error": "In our tests on 61 crystals, our DFT code and VASP agreed within 0.05 eV on a centre and 1 point on a share nine times in ten, but another choice of orbitals often changes a share by 10 to 60% of itself, and typically moves a centre by 0.1 eV, or by 0.3 for an early metal's d and 0.7 for a metal's p."}, "notes": ["Our DFT code projects the states on free atoms' orbitals, made orthogonal by Löwdin's method, and our own script averages over energy, so counts and shares are approximate.", "A shell's centre is the mean energy of the middle 80% of its filled states, over all its element's atoms, and its marks are the means around their 10% and 90% points. Its count includes its share of the bonds, so a formally empty shell has one too.", "What a shell has below the lowest energy that is counted, as in the 2s bands of N, O and F, is left out, so its count can be short.", "In our tests against measurement (in arXiv:1505.05245 and arXiv:2007.11150), r²SCAN put the d states of Zn and Cd 1.6 to 3.2 eV too high.", "Energies are from the valence-band top, and states are counted down to −12 eV, or −17 for Zn 3d and Te 5s. A shell may have gaps between its marks, so its centre is a mean and needn't be a level. Weight in a distant band can pull a mark far out, and the centre too.", "The shares of the highest filled and the lowest empty state are means over any states that are degenerate with them. Those within 0.3 eV can differ, since a flatter band nearby can outweigh that state.", "The rest of the states lies in shells that aren't named, such as most elements' outer s, or in no orbital, as between the atoms. Most metals' empty p shells aren't projected on, so their neighbours' counts and shares take in part of that weight.", "These states are calculated without spin–orbit coupling, which would split Te 5p.", "The remaining notes are on the crystal's structure and ground state.", "The gap of an oxide of Zn, Cd, In or tetravalent Sn in r²SCAN is often half the real one."], "structure": {"cell": {"a": 5.09, "c": 8.953}, "sites": [["Zn", "2b", 0, 0, 0], ["Pd", "2c", "1/3", "2/3", 0.25], ["Te", "2d", "2/3", "1/3", 0.25], ["O", "12i", 0.0083, 0.3547, 0.6316]], "relaxed_in": "r²SCAN", "starting_structure": "a calculated one from the Alexandria database"}, "values": {"filled_shells": {"Zn 3d": {"electrons_per_atom": 9.9, "centre_eV": -4.55, "lower_mark_eV": -5.6, "upper_mark_eV": -2.8}, "Pd 4d": {"electrons_per_atom": 7.8, "centre_eV": -3.81, "lower_mark_eV": -6.6, "upper_mark_eV": -0.7}, "Te 5s": {"electrons_per_atom": 0.7, "centre_eV": -9.72, "lower_mark_eV": -10.2, "upper_mark_eV": -5.5}, "Te 5p": {"electrons_per_atom": 1.2, "centre_eV": -5.8, "lower_mark_eV": -7.0, "upper_mark_eV": -2.6}, "O 2p": {"electrons_per_atom": 5.0, "centre_eV": -3.12, "lower_mark_eV": -6.5, "upper_mark_eV": -0.7}}, "shares_within_0.3_eV_of_the_valence_band_top_percent": {"O 2p": 77, "Pd 4d": 20, "Zn 3d": 1, "the rest": 2}, "shares_within_0.3_eV_of_the_conduction_band_bottom_percent": {"O 2p": 44, "Pd 4d": 42, "Te 5p": 2, "Te 5s": 1, "the rest": 10}, "shares_of_the_highest_filled_state_percent": {"O 2p": 78, "Pd 4d": 19, "Zn 3d": 1, "the rest": 1}, "shares_of_the_lowest_empty_state_percent": {"Pd 4d": 42, "O 2p": 41, "Te 5p": 3, "Te 5s": 2, "the rest": 13}}, "ground_state": {"method": "r²SCAN", "program": "our DFT code", "energy_above_hull_meV_per_atom": 0, "magnetic_order": "none"}, "run_times": {"this_property": ["Our DFT code, r²SCAN single point with density of states (18 atoms, 108 k-points, 1,183-point k-mesh for the density of states): 15 s on 16 vCPUs (AMD EPYC)."]}}